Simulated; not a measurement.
{"series": "H at the interfaces of Rh (fcc)", "what_changes": "the other material or the faces that meet", "about": "These values are gathered from the members' own records, and the series may have further members that aren't given here. A pair of members is compared in the methods that have both. The methods disagree on it if two put it in opposite orders, each by more than any stated margin, and it's otherwise too close to tell if one is within that margin. Signs are counted likewise. A percentage is null where the mean size is within the margin. Agreement between methods doesn't show that they're right.", "quantities": [{"quantity": "segregation energy, in eV: the guest's lowest form at the interface less its lowest in the bulk, so negative where it's bound", "methods_and_checks": [{"for": ["coincidence interface of Rh(111) with two sheets of graphene"], "about": "r²SCAN+rVV10 relaxations, from a learned potential's search, with the other methods as single points on those structures, scaled to their own lattices. They're at 0 K, with one guest in a small periodic cell. In our tests on 6 cases at interfaces, twice the area moved the lowest segregation energy by 0.04 eV on average (8% of the mean size, and at most 0.11 eV), and the change in the work of separation by 0.07 eV on average (8% of the mean size, and at most 0.18 eV). Harder searches on other potentials found a form over 0.05 eV lower, in the bulk or at the interface, in none of 20 random cases, and on the faces in 4 of 20. None of those tests had a compound wire or SiO2. Too few measurements could be compared to pass or fail our segregation energies at interfaces. Against the only one, a loosely measured enthalpy at Al's interface with Al₂O₃, r²SCAN bound the guest too weakly, by 57% of the measured size."}, {"for": ["coincidence interface of Rh(111) with Al-terminated α-Al2O3(0001)", "coincidence interface of Rh(111) with N-terminated TiN(111)", "coincidence interface of Rh(111) with TiN(001)", "coincidence interface of Rh(111) with β-Si3N4(0001)", "coincidence interface of Rh(111) with N-terminated WC-type TaN(0001)", "coincidence interface of Rh(111) with N-terminated wurtzite AlN(000-1)", "coincidence interface of Rh(111) with O-terminated α-quartz SiO2(0001)", "coherent interface of Rh(111) with Ru(0001)", "coincidence interface of Rh(111) with bcc Ta(110)", "coincidence interface of Rh(111) with Ti(0001)", "coincidence interface of Rh(111) with Ti-terminated TiN(111)", "coincidence interface of Rh(111) with Ta-terminated WC-type TaN(0001)"], "about": "r²SCAN relaxations, from a learned potential's search, with the other methods as single points on those structures, scaled to their own lattices. They're at 0 K, with one guest in a small periodic cell. In our tests on 6 cases at interfaces, twice the area moved the lowest segregation energy by 0.04 eV on average (8% of the mean size, and at most 0.11 eV), and the change in the work of separation by 0.07 eV on average (8% of the mean size, and at most 0.18 eV). Harder searches on other potentials found a form over 0.05 eV lower, in the bulk or at the interface, in none of 20 random cases, and on the faces in 4 of 20. None of those tests had a compound wire or SiO2. Too few measurements could be compared to pass or fail our segregation energies at interfaces. Against the only one, a loosely measured enthalpy at Al's interface with Al₂O₃, r²SCAN bound the guest too weakly, by 57% of the measured size."}, {"for": ["coincidence interface of Rh(111) with hcp Co(0001)"], "about": "In our tests on 6 cases at interfaces, twice the area moved the lowest segregation energy by 0.04 eV on average (8% of the mean size, and at most 0.11 eV), and the change in the work of separation by 0.07 eV on average (8% of the mean size, and at most 0.18 eV). Harder searches on other potentials found a form over 0.05 eV lower, in the bulk or at the interface, in none of 20 random cases, and on the faces in 4 of 20. None of those tests had a compound wire or SiO2. Too few measurements could be compared to pass or fail our segregation energies at interfaces. Against the only one, a loosely measured enthalpy at Al's interface with Al₂O₃, r²SCAN bound the guest too weakly, by 57% of the measured size."}], "members": [{"member": "coincidence interface of Rh(111) with two sheets of graphene", "note": "In RPBE+D4, at the interface, the program questioned a state or an energy (dispersion_reference_change).", "r²SCAN+rVV10": -0.78, "rev-vdW-DF2": -0.75, "RPBE+D4": -0.59}, {"member": "coincidence interface of Rh(111) with Al-terminated α-Al2O3(0001)", "note": "In r²SCAN, at the interface, the cell without the guest is magnetic, which may be an artefact.", "r²SCAN": -0.01, "PBEsol": 0.01, "RPBE": 0.0}, {"member": "coincidence interface of Rh(111) with N-terminated TiN(111)", "r²SCAN": -0.03, "PBEsol": -0.02, "RPBE": -0.02}, {"member": "coincidence interface of Rh(111) with TiN(001)", "r²SCAN": -0.24, "PBEsol": -0.26, "RPBE": -0.23}, {"member": "coincidence interface of Rh(111) with β-Si3N4(0001)", "r²SCAN": -0.74, "PBEsol": -0.61, "RPBE": -0.76}, {"member": "coincidence interface of Rh(111) with N-terminated WC-type TaN(0001)", "note": "In PBEsol, at the interface, there's no value. Another form or spin state lies over 0.05 eV below r²SCAN's lowest there, in that method.", "r²SCAN": -0.19, "RPBE": -0.25}, {"member": "coincidence interface of Rh(111) with N-terminated wurtzite AlN(000-1)", "note": "In PBEsol, at the interface, there's no value. Another form or spin state lies over 0.05 eV below r²SCAN's lowest there, in that method.", "r²SCAN": -0.09, "RPBE": -0.13}, {"member": "coincidence interface of Rh(111) with O-terminated α-quartz SiO2(0001)", "r²SCAN": -1.46, "PBEsol": -1.65, "RPBE": -1.94}, {"member": "coincidence interface of Rh(111) with hcp Co(0001)"}, {"member": "coherent interface of Rh(111) with Ru(0001)", "r²SCAN": -0.05, "PBEsol": -0.04, "RPBE": -0.04}, {"member": "coincidence interface of Rh(111) with bcc Ta(110)", "r²SCAN": -0.15, "PBEsol": -0.12, "RPBE": -0.11}, {"member": "coincidence interface of Rh(111) with Ti(0001)", "r²SCAN": -1.03, "PBEsol": -0.88, "RPBE": -0.88}, {"member": "coincidence interface of Rh(111) with Ti-terminated TiN(111)", "r²SCAN": -0.32, "PBEsol": -0.31, "RPBE": -0.28}, {"member": "coincidence interface of Rh(111) with Ta-terminated WC-type TaN(0001)", "r²SCAN": -0.49, "PBEsol": -0.34, "RPBE": -0.41}]}, {"quantity": "change in the ideal work of separation, in eV for each guest, when the interface is parted into two free faces, with the guest on the face of the wire", "methods_and_checks": [{"for": ["coincidence interface of Rh(111) with two sheets of graphene"], "about": "r²SCAN+rVV10 relaxations, from a learned potential's search, with the other methods as single points on those structures, scaled to their own lattices. They're at 0 K, with one guest in a small periodic cell. In our tests on 6 cases at interfaces, twice the area moved the lowest segregation energy by 0.04 eV on average (8% of the mean size, and at most 0.11 eV), and the change in the work of separation by 0.07 eV on average (8% of the mean size, and at most 0.18 eV). Harder searches on other potentials found a form over 0.05 eV lower, in the bulk or at the interface, in none of 20 random cases, and on the faces in 4 of 20. None of those tests had a compound wire or SiO2. This sort missed its lab check, of the sign of a guest's effect on adhesion. With the guest in the lowest form that counted on either face, r²SCAN (in some cases r²SCAN+rVV10) had the right sign in 12 of 13 cases where it lowers a measured adhesion, and in 6 of 11 where it raises one (3 of 11 before we found values on oxides' faces unsound, and stopped counting them). With the guest kept on the wire's face those were 9 of 13 and 9 of 11. Most of the measurements are loose, and a bare face can be far more reactive than a real one."}, {"for": ["coincidence interface of Rh(111) with Al-terminated α-Al2O3(0001)", "coincidence interface of Rh(111) with N-terminated TiN(111)", "coincidence interface of Rh(111) with TiN(001)", "coincidence interface of Rh(111) with β-Si3N4(0001)", "coincidence interface of Rh(111) with N-terminated WC-type TaN(0001)", "coincidence interface of Rh(111) with N-terminated wurtzite AlN(000-1)", "coincidence interface of Rh(111) with O-terminated α-quartz SiO2(0001)", "coherent interface of Rh(111) with Ru(0001)", "coincidence interface of Rh(111) with bcc Ta(110)", "coincidence interface of Rh(111) with Ti(0001)", "coincidence interface of Rh(111) with Ti-terminated TiN(111)", "coincidence interface of Rh(111) with Ta-terminated WC-type TaN(0001)"], "about": "r²SCAN relaxations, from a learned potential's search, with the other methods as single points on those structures, scaled to their own lattices. They're at 0 K, with one guest in a small periodic cell. In our tests on 6 cases at interfaces, twice the area moved the lowest segregation energy by 0.04 eV on average (8% of the mean size, and at most 0.11 eV), and the change in the work of separation by 0.07 eV on average (8% of the mean size, and at most 0.18 eV). Harder searches on other potentials found a form over 0.05 eV lower, in the bulk or at the interface, in none of 20 random cases, and on the faces in 4 of 20. None of those tests had a compound wire or SiO2. This sort missed its lab check, of the sign of a guest's effect on adhesion. With the guest in the lowest form that counted on either face, r²SCAN (in some cases r²SCAN+rVV10) had the right sign in 12 of 13 cases where it lowers a measured adhesion, and in 6 of 11 where it raises one (3 of 11 before we found values on oxides' faces unsound, and stopped counting them). With the guest kept on the wire's face those were 9 of 13 and 9 of 11. Most of the measurements are loose, and a bare face can be far more reactive than a real one."}, {"for": ["coincidence interface of Rh(111) with hcp Co(0001)"], "about": "In our tests on 6 cases at interfaces, twice the area moved the lowest segregation energy by 0.04 eV on average (8% of the mean size, and at most 0.11 eV), and the change in the work of separation by 0.07 eV on average (8% of the mean size, and at most 0.18 eV). Harder searches on other potentials found a form over 0.05 eV lower, in the bulk or at the interface, in none of 20 random cases, and on the faces in 4 of 20. None of those tests had a compound wire or SiO2. This sort missed its lab check, of the sign of a guest's effect on adhesion. With the guest in the lowest form that counted on either face, r²SCAN (in some cases r²SCAN+rVV10) had the right sign in 12 of 13 cases where it lowers a measured adhesion, and in 6 of 11 where it raises one (3 of 11 before we found values on oxides' faces unsound, and stopped counting them). With the guest kept on the wire's face those were 9 of 13 and 9 of 11. Most of the measurements are loose, and a bare face can be far more reactive than a real one."}], "members": [{"member": "coincidence interface of Rh(111) with two sheets of graphene", "note": "In RPBE+D4, at the interface, the program questioned a state or an energy (dispersion_reference_change). The host's moves on the faces count from a stored cell, which moves by up to 0.5 Å with no guest. In r²SCAN+rVV10, on the faces, the cell without the guest is magnetic, which may be an artefact. In RPBE+D4, on the faces, the program questioned a state or an energy (dispersion_reference_change).", "r²SCAN+rVV10": -0.09, "rev-vdW-DF2": -0.06, "RPBE+D4": -0.15}, {"member": "coincidence interface of Rh(111) with Al-terminated α-Al2O3(0001)", "note": "In r²SCAN, at the interface, the cell without the guest is magnetic, which may be an artefact. In r²SCAN, on the faces, the cell without the guest is magnetic, which may be an artefact.", "r²SCAN": -0.85, "PBEsol": -0.81, "RPBE": -0.75}, {"member": "coincidence interface of Rh(111) with N-terminated TiN(111)", "note": "In r²SCAN, on the faces, the cell without the guest is magnetic, which may be an artefact.", "r²SCAN": -0.84, "PBEsol": -0.79, "RPBE": -0.74}, {"member": "coincidence interface of Rh(111) with TiN(001)", "note": "In r²SCAN, on the faces, the cell without the guest is magnetic, which may be an artefact.", "r²SCAN": -0.63, "PBEsol": -0.55, "RPBE": -0.53}, {"member": "coincidence interface of Rh(111) with β-Si3N4(0001)", "note": "In r²SCAN, on the faces, the cell without the guest is magnetic, which may be an artefact. So its faces are metastable, and the value of a guest that disturbs them is unsure by up to about 0.7 eV. The bare Si3N4 is rough and soft. ", "r²SCAN": -0.12, "PBEsol": -0.19, "RPBE": 0.01}, {"member": "coincidence interface of Rh(111) with N-terminated WC-type TaN(0001)", "note": "In PBEsol, at the interface, there's no value. Another form or spin state lies over 0.05 eV below r²SCAN's lowest there, in that method. In r²SCAN, on the faces, the cell without the guest is magnetic, which may be an artefact. So its faces are metastable, and the value of a guest that disturbs them is unsure by up to about 0.6 eV.", "r²SCAN": -0.68, "RPBE": -0.51}, {"member": "coincidence interface of Rh(111) with N-terminated wurtzite AlN(000-1)", "note": "In PBEsol, at the interface, there's no value. Another form or spin state lies over 0.05 eV below r²SCAN's lowest there, in that method. In r²SCAN, PBEsol and RPBE, on the faces, the cell without the guest is magnetic, and the guest can change its moments. ", "r²SCAN": -0.77, "RPBE": -0.62}, {"member": "coincidence interface of Rh(111) with O-terminated α-quartz SiO2(0001)", "note": "In r²SCAN, on the faces, the cell without the guest is magnetic, which may be an artefact. So its faces are metastable, and the value of a guest that disturbs them is unsure by up to about 3.2 eV. The clean cell has one extra Rh atom in a pocket of the oxide, which the cut leaves as a loosely bound adatom. The bare oxygen-rich face is far more reactive than a real one, and the lowest way of pairing its oxygens wasn't searched for.", "r²SCAN": -0.81, "PBEsol": -0.79, "RPBE": -0.08}, {"member": "coincidence interface of Rh(111) with hcp Co(0001)"}, {"member": "coherent interface of Rh(111) with Ru(0001)", "note": "In r²SCAN, on the faces, the cell without the guest is magnetic, which may be an artefact. The clean Rh parts more easily within itself, so this isn't where the joint would break, and its own atoms may also gain by staying on the other face.", "r²SCAN": -0.82, "PBEsol": -0.77, "RPBE": -0.72}, {"member": "coincidence interface of Rh(111) with bcc Ta(110)", "note": "In r²SCAN, on the faces, the cell without the guest is magnetic, which may be an artefact. The clean Rh parts more easily within itself, so this isn't where the joint would break, and its own atoms may also gain by staying on the other face.", "r²SCAN": -0.71, "PBEsol": -0.68, "RPBE": -0.64}, {"member": "coincidence interface of Rh(111) with Ti(0001)", "note": "In r²SCAN, PBEsol and RPBE, on the faces, the cell without the guest is magnetic, and the guest can change its moments. The clean Rh parts more easily within itself, so this isn't where the joint would break, and its own atoms may also gain by staying on the other face.", "r²SCAN": 0.16, "PBEsol": 0.07, "RPBE": 0.12}, {"member": "coincidence interface of Rh(111) with Ti-terminated TiN(111)", "note": "In r²SCAN, PBEsol and RPBE, on the faces, the cell without the guest is magnetic, and the guest can change its moments. The clean Rh parts more easily within itself, so this isn't where the joint would break, and its own atoms may also gain by staying on the other face.", "r²SCAN": -0.55, "PBEsol": -0.5, "RPBE": -0.48}, {"member": "coincidence interface of Rh(111) with Ta-terminated WC-type TaN(0001)", "note": "In r²SCAN, on the faces, the cell without the guest is magnetic, which may be an artefact. The clean Rh parts more easily within itself, so this isn't where the joint would break, and its own atoms may also gain by staying on the other face.", "r²SCAN": -0.38, "PBEsol": -0.48, "RPBE": -0.36}]}, {"quantity": "change in the ideal work of separation, in eV for each guest, when the interface is parted into two free faces, with the guest on the face of the other material", "methods_and_checks": [{"for": ["coincidence interface of Rh(111) with two sheets of graphene"], "about": "r²SCAN+rVV10 relaxations, from a learned potential's search, with the other methods as single points on those structures, scaled to their own lattices. They're at 0 K, with one guest in a small periodic cell. In our tests on 6 cases at interfaces, twice the area moved the lowest segregation energy by 0.04 eV on average (8% of the mean size, and at most 0.11 eV), and the change in the work of separation by 0.07 eV on average (8% of the mean size, and at most 0.18 eV). Harder searches on other potentials found a form over 0.05 eV lower, in the bulk or at the interface, in none of 20 random cases, and on the faces in 4 of 20. None of those tests had a compound wire or SiO2. This sort missed its lab check, of the sign of a guest's effect on adhesion. With the guest in the lowest form that counted on either face, r²SCAN (in some cases r²SCAN+rVV10) had the right sign in 12 of 13 cases where it lowers a measured adhesion, and in 6 of 11 where it raises one (3 of 11 before we found values on oxides' faces unsound, and stopped counting them). With the guest kept on the wire's face those were 9 of 13 and 9 of 11. Most of the measurements are loose, and a bare face can be far more reactive than a real one."}, {"for": ["coincidence interface of Rh(111) with N-terminated TiN(111)", "coincidence interface of Rh(111) with TiN(001)", "coincidence interface of Rh(111) with β-Si3N4(0001)", "coincidence interface of Rh(111) with N-terminated WC-type TaN(0001)", "coincidence interface of Rh(111) with N-terminated wurtzite AlN(000-1)", "coherent interface of Rh(111) with Ru(0001)", "coincidence interface of Rh(111) with bcc Ta(110)", "coincidence interface of Rh(111) with Ti(0001)", "coincidence interface of Rh(111) with Ti-terminated TiN(111)", "coincidence interface of Rh(111) with Ta-terminated WC-type TaN(0001)"], "about": "r²SCAN relaxations, from a learned potential's search, with the other methods as single points on those structures, scaled to their own lattices. They're at 0 K, with one guest in a small periodic cell. In our tests on 6 cases at interfaces, twice the area moved the lowest segregation energy by 0.04 eV on average (8% of the mean size, and at most 0.11 eV), and the change in the work of separation by 0.07 eV on average (8% of the mean size, and at most 0.18 eV). Harder searches on other potentials found a form over 0.05 eV lower, in the bulk or at the interface, in none of 20 random cases, and on the faces in 4 of 20. None of those tests had a compound wire or SiO2. This sort missed its lab check, of the sign of a guest's effect on adhesion. With the guest in the lowest form that counted on either face, r²SCAN (in some cases r²SCAN+rVV10) had the right sign in 12 of 13 cases where it lowers a measured adhesion, and in 6 of 11 where it raises one (3 of 11 before we found values on oxides' faces unsound, and stopped counting them). With the guest kept on the wire's face those were 9 of 13 and 9 of 11. Most of the measurements are loose, and a bare face can be far more reactive than a real one."}, {"for": ["coincidence interface of Rh(111) with hcp Co(0001)"], "about": "In our tests on 6 cases at interfaces, twice the area moved the lowest segregation energy by 0.04 eV on average (8% of the mean size, and at most 0.11 eV), and the change in the work of separation by 0.07 eV on average (8% of the mean size, and at most 0.18 eV). Harder searches on other potentials found a form over 0.05 eV lower, in the bulk or at the interface, in none of 20 random cases, and on the faces in 4 of 20. None of those tests had a compound wire or SiO2. This sort missed its lab check, of the sign of a guest's effect on adhesion. With the guest in the lowest form that counted on either face, r²SCAN (in some cases r²SCAN+rVV10) had the right sign in 12 of 13 cases where it lowers a measured adhesion, and in 6 of 11 where it raises one (3 of 11 before we found values on oxides' faces unsound, and stopped counting them). With the guest kept on the wire's face those were 9 of 13 and 9 of 11. Most of the measurements are loose, and a bare face can be far more reactive than a real one."}], "members": [{"member": "coincidence interface of Rh(111) with two sheets of graphene", "note": "In RPBE+D4, at the interface, the program questioned a state or an energy (dispersion_reference_change). The host's moves on the faces count from a stored cell, which moves by up to 0.5 Å with no guest. In r²SCAN+rVV10, on the faces, the cell without the guest is magnetic, which may be an artefact. In RPBE+D4, on the faces, the program questioned a state or an energy (dispersion_reference_change).", "r²SCAN+rVV10": 1.93, "rev-vdW-DF2": 1.86, "RPBE+D4": 1.81}, {"member": "coincidence interface of Rh(111) with N-terminated TiN(111)", "note": "In r²SCAN, on the faces, the cell without the guest is magnetic, which may be an artefact.", "r²SCAN": -1.52, "PBEsol": -1.57, "RPBE": -1.41}, {"member": "coincidence interface of Rh(111) with TiN(001)", "note": "In r²SCAN, on the faces, the cell without the guest is magnetic, which may be an artefact.", "r²SCAN": 0.19, "PBEsol": 0.58, "RPBE": 0.3}, {"member": "coincidence interface of Rh(111) with β-Si3N4(0001)", "note": "In r²SCAN, on the faces, the cell without the guest is magnetic, which may be an artefact. So its faces are metastable, and the value of a guest that disturbs them is unsure by up to about 0.7 eV. The bare Si3N4 is rough and soft. ", "r²SCAN": -0.6, "PBEsol": -0.46, "RPBE": -0.47}, {"member": "coincidence interface of Rh(111) with N-terminated WC-type TaN(0001)", "note": "In PBEsol, at the interface, there's no value. Another form or spin state lies over 0.05 eV below r²SCAN's lowest there, in that method. In r²SCAN, on the faces, the cell without the guest is magnetic, which may be an artefact. So its faces are metastable, and the value of a guest that disturbs them is unsure by up to about 0.6 eV.", "r²SCAN": -1.32, "RPBE": -1.11}, {"member": "coincidence interface of Rh(111) with N-terminated wurtzite AlN(000-1)", "note": "In PBEsol, at the interface, there's no value. Another form or spin state lies over 0.05 eV below r²SCAN's lowest there, in that method. In r²SCAN, PBEsol and RPBE, on the faces, the cell without the guest is magnetic, and the guest can change its moments. ", "r²SCAN": -2.67, "RPBE": -2.58}, {"member": "coincidence interface of Rh(111) with hcp Co(0001)"}, {"member": "coherent interface of Rh(111) with Ru(0001)", "note": "In r²SCAN, on the faces, the cell without the guest is magnetic, which may be an artefact. The clean Rh parts more easily within itself, so this isn't where the joint would break, and its own atoms may also gain by staying on the other face.", "r²SCAN": -0.89, "PBEsol": -0.83, "RPBE": -0.79}, {"member": "coincidence interface of Rh(111) with bcc Ta(110)", "note": "In r²SCAN, on the faces, the cell without the guest is magnetic, which may be an artefact. The clean Rh parts more easily within itself, so this isn't where the joint would break, and its own atoms may also gain by staying on the other face.", "r²SCAN": -1.2, "PBEsol": -1.03, "RPBE": -1.11}, {"member": "coincidence interface of Rh(111) with Ti(0001)", "note": "In r²SCAN, PBEsol and RPBE, on the faces, the cell without the guest is magnetic, and the guest can change its moments. The clean Rh parts more easily within itself, so this isn't where the joint would break, and its own atoms may also gain by staying on the other face.", "r²SCAN": -0.42, "PBEsol": -0.38, "RPBE": -0.46}, {"member": "coincidence interface of Rh(111) with Ti-terminated TiN(111)", "note": "In r²SCAN, PBEsol and RPBE, on the faces, the cell without the guest is magnetic, and the guest can change its moments. The clean Rh parts more easily within itself, so this isn't where the joint would break, and its own atoms may also gain by staying on the other face.", "r²SCAN": -1.3, "PBEsol": -1.18, "RPBE": -1.24}, {"member": "coincidence interface of Rh(111) with Ta-terminated WC-type TaN(0001)", "note": "In r²SCAN, on the faces, the cell without the guest is magnetic, which may be an artefact. The clean Rh parts more easily within itself, so this isn't where the joint would break, and its own atoms may also gain by staying on the other face.", "r²SCAN": -1.27, "PBEsol": -1.25, "RPBE": -1.21}]}]}